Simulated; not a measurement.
{"material": "amorphous Hf₉₀Sr₁₀ oxynitride with 17% N", "family": "amorphous high-κ oxides", "design": {"base": "Hf", "second": "Sr", "second_percent": 10, "third": null, "third_percent": 0, "fourth": null, "fourth_percent": 0, "nitrogen": 17}, "nominal_atomic_percent": {"Hf": 32.71, "N": 10.82, "O": 52.83, "Sr": 3.63}, "method": "One cell of this glass, which learned potentials quenched from the melt and DFT then relaxed. One cell's values scatter about the glass's. Springs kept the hot anions from pairing. So fast a quench leaves more disorder than a real glass has, and the composition may really crystallise or unmix. VASP then calculated the cells in r²SCAN+rVV10 at one k-point, without spin. A cell counts as relaxed if no force is over 0.15 eV/Å. A learned potential proposes how the ions follow a strain or a field, and directions in which it slides are pinned. That can leave one cell's modulus a fifth too high. The moduli are Voigt's averages, an upper bound. Neighbours are counted within 1.32 times the cation's usual distance to its three nearest anions, and their means are over the cations. The mean bond length averages each kind of bond's median. The formation energy is from the elements' crystals and molecules, whose runs had their own cutoff and k-meshes, with no correction. The electrons' responses are plain r²SCAN's. The spectrum is of independent electrons on a finer mesh, with the empty bands raised by HSE06's shift. Tauc's line is fitted where α is 30,000 to 200,000 per cm, and no gap is given where it ends well below the cells' lowest transitions. The index is at 633 nm, from ε∞ in a finite field, with that spectrum's dispersion.", "check_against_measurements": {"summary": "Against measurements on dense films and bulk glasses of oxides and oxynitrides, this method's mean error, and its root-mean-square error in a change, were: density 1% low and 5% (45 cases); Young's modulus 18% low and 21% (29 cases); index 1% high and 3% (34 cases); dielectric constant κ 3% low and 37% (76 cases); Tauc gap 13% low and 23% (31 cases, and 1 with no value). Over amorphous materials of all sorts, they were 1% high and 2% for 50 bond lengths, and 1% high and 13% for 53 coordination numbers. No formation energy or thermal conductivity was compared.", "properties": {"density": {"bar": "met", "least_change_taken_as_resolved": "12%"}, "Young's modulus": {"bar": "missed, with an error in a change of 21% (23% among films), against a bar of 11% and 64% for predicting no change", "least_change_taken_as_resolved": "26%"}, "refractive index": {"bar": "missed, with an error in a change of 4.1% among films, against a bar of 3.5% and 19% for predicting no change", "least_change_taken_as_resolved": "7%"}, "dielectric constant κ": {"bar": "missed, with an error in a change of 37% (45% among films), against a bar of 15% and 90% for predicting no change", "least_change_taken_as_resolved": "57%"}, "Tauc gap": {"bar": "missed, with an error in a change of 23%, against a bar of 9% and 39% for predicting no change", "least_change_taken_as_resolved": "26%"}, "mean bond length": {"bar": "missed, with an error in a change of 2.7% among films, against a bar of 2% and 22% for predicting no change", "least_change_taken_as_resolved": "4%"}, "mean coordination number": {"bar": "missed, with an error in a change of 13% (15% among films), against a bar of 10% and 69% for predicting no change", "least_change_taken_as_resolved": "17%"}}}, "atoms_in_the_cell": {"Hf": 31, "N": 10, "O": 51, "Sr": 4}, "density_g_per_cm3": 8.921, "youngs_modulus_gpa": 118.757, "mean_coordination": 6.114, "mean_bond_length_angstrom": 2.163, "formation_energy_ev_per_atom": -3.352, "static_dielectric_constant": 21.413, "refractive_index": 2.145, "tauc_gap_ev": 4.449, "bulk_modulus_gpa": 119.741, "shear_modulus_gpa": 44.488, "electronic_dielectric_constant": 4.427, "hse06_gap_between_levels_at_gamma_ev": 3.995, "failures": [], "structure_from_the_learned_potential": {"cubic_cell_side_angstrom": 10.859, "positions_angstrom": {"Hf": [[2.922, 8.026, 3.926], [10.856, 8.812, 9.266], [2.103, 6.206, 7.144], [6.036, 1.33, 6.334], [6.5, 7.011, 4.409], [2.995, 5.969, 10.461], [2.516, 9.223, 0.823], [6.046, 5.354, 1.189], [9.073, 3.615, 10.64], [0.733, 2.834, 5.525], [9.158, 1.902, 3.036], [7.901, 8.072, 1.44], [4.538, 9.276, 6.825], [1.147, 4.185, 2.694], [9.401, 1.054, 8.313], [9.097, 5.125, 3.233], [5.532, 8.657, 10.37], [1.267, 3.183, 8.567], [0.553, 0.968, 0.153], [8.341, 6.629, 9.431], [6.15, 2.45, 3.313], [7.469, 10.247, 4.118], [7.507, 9.176, 7.026], [0.12, 6.835, 1.194], [0.061, 9.598, 3.035], [6.049, 3.702, 9.214], [3.607, 2.71, 0.649], [3.236, 0.524, 9.029], [4.222, 4.776, 4.573], [1.421, 10.478, 6.346], [5.322, 6.032, 7.262]], "N": [[9.616, 7.727, 10.689], [2.221, 2.034, 10.097], [6.749, 6.967, 10.839], [7.048, 3.974, 0.21], [6.904, 8.631, 3.141], [1.143, 10.662, 1.729], [10.414, 3.358, 3.902], [6.055, 10.248, 5.6], [4.457, 6.69, 3.879], [6.125, 7.708, 6.318]], "O": [[1.53, 10.242, 9.989], [4.1, 4.648, 0.701], [7.516, 1.795, 4.901], [6.035, 5.115, 5.47], [5.341, 4.241, 2.901], [3.253, 9.55, 5.264], [4.675, 0.476, 7.595], [1.947, 2.563, 1.82], [8.851, 8.052, 8.088], [2.698, 9.854, 7.761], [4.846, 2.202, 9.886], [5.921, 9.086, 8.518], [6.995, 9.574, 0.439], [10.12, 2.3, 6.845], [1.349, 1.051, 4.93], [6.214, 3.035, 7.375], [1.66, 5.384, 1.06], [4.851, 2.247, 4.834], [9.502, 0.027, 3.605], [7.731, 0.322, 7.526], [3.706, 4.978, 6.537], [7.9, 3.504, 2.949], [1.433, 7.673, 10.584], [10.559, 2.493, 9.559], [4.116, 10.244, 10.538], [0.779, 9.246, 4.823], [2.303, 3.913, 4.264], [4.813, 1.709, 1.879], [3.602, 9.379, 2.501], [9.818, 4.978, 1.216], [3.954, 7.609, 0.267], [1.484, 8.005, 2.333], [8.483, 6.014, 4.897], [9.716, 8.102, 2.443], [3.753, 7.371, 7.657], [1.908, 6.841, 5.3], [8.604, 9.14, 5.392], [0.109, 5.917, 3.221], [7.064, 5.454, 8.201], [7.305, 0.915, 2.529], [8.027, 2.334, 9.31], [1.969, 5.048, 9.033], [1.915, 1.647, 7.428], [7.461, 6.151, 2.45], [0.982, 4.385, 6.816], [10.672, 10.282, 7.545], [9.901, 10.789, 9.975], [9.774, 2.047, 1.147], [9.468, 5.009, 9.299], [4.7, 5.25, 9.196], [0.711, 7.526, 7.873]], "Sr": [[10.281, 7.443, 5.733], [6.716, 0.99, 0.175], [8.211, 4.059, 6.485], [3.202, 0.683, 3.466]]}}, "structure_relaxed_by_dft": {"cubic_cell_side_angstrom": 10.838, "positions_angstrom": {"Hf": [[2.922, 8.038, 3.906], [0.003, 8.804, 9.254], [2.107, 6.196, 7.137], [6.026, 1.314, 6.318], [6.504, 7.01, 4.414], [2.993, 5.968, 10.42], [2.528, 9.22, 0.806], [6.003, 5.365, 1.17], [9.052, 3.587, 10.661], [0.782, 2.852, 5.497], [9.117, 1.895, 3.091], [7.886, 8.05, 1.421], [4.524, 9.248, 6.824], [1.108, 4.173, 2.656], [9.381, 1.042, 8.325], [9.063, 5.126, 3.226], [5.522, 8.643, 10.334], [1.191, 3.187, 8.52], [0.561, 0.997, 0.183], [8.348, 6.593, 9.403], [6.12, 2.463, 3.306], [7.449, 10.206, 4.092], [7.507, 9.151, 7.014], [0.137, 6.827, 1.187], [0.065, 9.574, 3.039], [6.079, 3.652, 9.196], [3.576, 2.722, 0.624], [3.216, 0.555, 8.995], [4.196, 4.803, 4.558], [1.42, 10.447, 6.336], [5.322, 5.989, 7.271]], "N": [[9.611, 7.702, 10.661], [2.183, 2.059, 10.051], [6.75, 6.953, 10.787], [7.029, 3.974, 0.234], [6.861, 8.609, 3.106], [1.163, 10.632, 1.735], [10.374, 3.366, 3.924], [6.059, 10.203, 5.591], [4.457, 6.702, 3.855], [6.093, 7.683, 6.337]], "O": [[1.528, 10.257, 9.976], [4.056, 4.644, 0.721], [7.533, 1.807, 4.895], [6.013, 5.113, 5.446], [5.314, 4.253, 2.898], [3.247, 9.555, 5.261], [4.671, 0.464, 7.568], [1.883, 2.532, 1.77], [8.856, 8.025, 8.069], [2.69, 9.826, 7.758], [4.811, 2.189, 9.854], [5.934, 9.102, 8.495], [6.992, 9.551, 0.42], [10.185, 2.343, 6.923], [1.319, 1.037, 4.912], [6.209, 3.036, 7.335], [1.655, 5.374, 1.042], [4.842, 2.219, 4.828], [9.473, 0.003, 3.587], [7.725, 0.331, 7.49], [3.698, 4.961, 6.535], [7.873, 3.508, 2.954], [1.438, 7.68, 10.547], [10.509, 2.459, 9.583], [4.113, 10.235, 10.508], [0.787, 9.203, 4.82], [2.294, 3.877, 4.218], [4.785, 1.739, 1.865], [3.613, 9.388, 2.492], [9.816, 4.958, 1.23], [3.964, 7.585, 0.289], [1.499, 7.991, 2.325], [8.451, 6.003, 4.898], [9.706, 8.088, 2.418], [3.756, 7.331, 7.724], [1.944, 6.816, 5.279], [8.579, 9.065, 5.36], [0.11, 5.91, 3.22], [7.079, 5.408, 8.188], [7.269, 0.911, 2.54], [7.97, 2.341, 9.301], [1.966, 5.019, 9.004], [1.945, 1.656, 7.4], [7.434, 6.147, 2.432], [0.968, 4.424, 6.77], [10.645, 10.283, 7.534], [9.864, 10.756, 9.971], [9.741, 2.044, 1.188], [9.496, 4.968, 9.308], [4.724, 5.224, 9.224], [0.722, 7.537, 7.84]], "Sr": [[10.279, 7.387, 5.702], [6.663, 0.969, 0.199], [8.219, 4.022, 6.441], [3.181, 0.699, 3.448]]}}, "run_times": ["melt and quench on the learned potential PET-MAD-S 1.6 (with VASP's single points, to correct its pressure), 6 runs (94 to 105 atoms): 4,491 to 6,882 s each on 4 vCPUs (AMD EPYC, Intel Xeon).", "r²SCAN+rVV10 relaxation in VASP, 6 runs (94 to 105 atoms): 573 to 1,753 s each on 16 vCPUs (AMD EPYC).", "r²SCAN response to a field in VASP, 4 runs (94 to 105 atoms): 1,580 to 2,645 s each on 16 vCPUs (AMD EPYC).", "r²SCAN+rVV10 force constants in VASP, 4 runs (94 to 105 atoms): 558 to 1,086 s each on 16 vCPUs (AMD EPYC).", "r²SCAN+rVV10 elastic constants in VASP, 6 runs (94 to 105 atoms): 1,043 to 2,188 s each on 16 vCPUs (AMD EPYC, Intel Xeon).", "HSE06 levels in VASP, 4 runs (94 to 105 atoms): 265 to 453 s each on 16 vCPUs (AMD EPYC).", "r²SCAN optical spectrum in VASP, 4 runs (94 to 105 atoms): 902 to 973 s each on 16 vCPUs (AMD EPYC)."]}